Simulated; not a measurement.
{"formula": "CaPd2P", "space_group": "Cmcm", "property": "Bader charges", "method": {"name": "r²SCAN, with Bader's analysis of the density", "program": "our DFT code", "known_error": "In our tests on over 100 crystals, our DFT code's and VASP's mean charges of an element differed by 0.01 e in the median, and by about 0.3 e at most, in perchlorates, where our DFT code's match a calculation with all the electrons."}, "notes": ["A Bader charge is not an oxidation state: in a salt it's usually smaller, and in an alloy it also counts how the atoms share the space.", "Our own script averages the atoms' charges, and gives any maximum of the density on a bond between two like atoms of a non-metal or metalloid to those atoms.", "Electrons between the atoms, as in an electride, count as an atom's unless the density has a maximum there."], "structure": {"cell": {"a": 4.054, "b": 9.962, "c": 6.975}, "sites": [["Ca", "4c", 0, 0.0548, 0.25], ["Pd", "8f", 0, 0.3433, 0.0543], ["P", "4c", 0, 0.7699, 0.25]], "relaxed_in": "r²SCAN", "starting_structure": "a calculated one from the Alexandria database"}, "values": {"mean_charges_e": {"Ca": 1.4, "Pd": -0.44, "P": -0.52}, "mean_basin_volumes_Å3": {"Ca": 13.0, "Pd": 20.2, "P": 16.9}}, "ground_state": {"method": "r²SCAN", "program": "our DFT code", "energy_above_hull_meV_per_atom": 106, "magnetic_order": "none"}, "run_times": {"this_property": ["Our DFT code, r²SCAN single point with Bader charges (8 atoms, 600 k-points): 52 s on 4 vCPUs (Intel Xeon)."]}}